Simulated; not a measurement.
{"formula": "RbTbSe2", "space_group": "R-3m", "property": "a U for most anions' p and metals' d shells, and the gap", "method": {"name": "ACBN0, starting from the crystal as relaxed in r²SCAN+rVV10", "program": "Octopus 16.4; Quantum ESPRESSO 7.5", "run_in": "PBEsol+U by ACBN0", "as_run": ["Octopus calculated a U, less its J, for each shell below, from its own orbitals and occupations by ACBN0, self-consistently in PBEsol, without spin or spin–orbit coupling and with no atom moved."], "by_quantity": ["band gap: PBEsol with ACBN0's U's"], "in_general": "ACBN0 gives most anions' p shells and most metals' filled or filling d shells a U, from their Hartree–Fock energy, self-consistently in PBEsol without spin–orbit coupling. Its orbitals aren't orthogonalised, which can change gaps by 1 eV. A magnet starts from its ground state's order, and its orbitals' states aren't searched. On 67 crystals, four magnetic, our tests missed measured gaps by 0.5 eV on average, and by up to 2.4. Octopus calculates the U's and the bands, and Quantum ESPRESSO checks the gap with the same U's. Our own scripts read the gaps from them.", "caveats": ["Our PAW files hold the 4f electrons of Tb in the core, as those of a trivalent ion, so its 4f moments and levels are left out unless a method treats that shell by name."]}, "notes": ["Octopus calculated a U, less its J, for each shell below, from its own orbitals and occupations by ACBN0, self-consistently in PBEsol, without spin or spin–orbit coupling and with no atom moved.", "Hubbard U: Se 4p 4.44 eV. No other shell gets one. A state counts towards a U by its share on that shell, so the U is smaller, often by half, where the shell's band mixes with another.", "The band edges were sought on the k-mesh, and at the ground state's own edges and nearest valleys.", "The 4f electrons of Tb are held in the core, so their levels are left out of the gap.", "The pseudopotential of Tb was made with PBE."], "values": {"band_gap_by_ACBN0_in_eV": 2.89, "mean_U_of_the_most_electronegative_anion's_p_shell_by_ACBN0_in_eV": 4.4}, "structure": {"cell": {"a": 4.207, "c": 23.691}, "sites": [["Rb", "3a", 0, 0, 0], ["Tb", "3b", 0, 0, 0.5], ["Se", "6c", 0, 0, 0.2327]], "relaxed_in": "r²SCAN+rVV10", "starting_structure": "a measured one from the Crystallography Open Database"}, "notes_on_the_results": {"notes": ["Band gap: those U's give 2.89 eV (Quantum ESPRESSO, which checks it, gives 2.92 eV). It is indirect, and the least direct one is 3.78 eV. In plain PBEsol, on the same structure, the gap is 1.75 eV."]}, "run_times": {"this_calculation": ["Octopus, PBEsol ACBN0 self-consistent DFT+U ground state with a second run without U (4 atoms, 32 k-points, 26×50×26 real-space grid): 3.4 min on 16 vCPUs (AMD EPYC)."]}}